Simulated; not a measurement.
{"formula": "ZnGeP2", "space_group": "I-42d", "property": "the volume at which its energy is least, and the bulk modulus", "method": {"name": "AFQMC on the volume, starting from the crystal as relaxed in r²SCAN", "program": "Our DFT code; VASP 6.6.1", "by_quantity": ["bulk modulus: AFQMC, under hydrostatic pressure; in a supercell of 8 atoms, carried to the infinite crystal by the RPA", "volume: AFQMC; in a supercell of 8 atoms, carried to the infinite crystal by the RPA"], "in_general": "Auxiliary-field quantum Monte Carlo (AFQMC), without a constraint, in a supercell of up to 168 electrons, carried to the infinite crystal by Hartree–Fock and the random-phase approximation (RPA). It takes three volumes, without vibrations. For twelve simple crystals its volumes lay 0.9% above the measurements in Goldzak et al. (2022) on average, and r²SCAN's 1.2%. Its bulk moduli missed by 2% (at most 8%), and r²SCAN's by 3%. Our DFT code does the random walk, with harder atomic datasets than a ground state's, at their own cutoff. VASP gives Hartree–Fock and the RPA. Our own scripts choose the supercells, extrapolate in the basis and the k-mesh, and add the parts.", "caveats": ["Our DFT code calculated the energy by auxiliary-field quantum Monte Carlo (AFQMC) at 18.00, 19.89 and 21.99 Å³ per atom, in a supercell of 8 atoms at one k-point, with a basis made from PBEsol's orbitals. VASP carried it to the infinite crystal by the random-phase approximation (RPA) on Hartree–Fock orbitals. The cell's shape changes as it does under a slight pressure in r²SCAN. At each volume, r²SCAN relaxed the atoms.", "The errors are judged from the walk's noise, and from our tests on other crystals against measurements and in larger supercells."]}, "notes": ["Our DFT code calculated the energy by auxiliary-field quantum Monte Carlo (AFQMC) at 18.00, 19.89 and 21.99 Å³ per atom, in a supercell of 8 atoms at one k-point, with a basis made from PBEsol's orbitals. VASP carried it to the infinite crystal by the random-phase approximation (RPA) on Hartree–Fock orbitals. The cell's shape changes as it does under a slight pressure in r²SCAN. At each volume, r²SCAN relaxed the atoms.", "The errors are judged from the walk's noise, and from our tests on other crystals against measurements and in larger supercells. The curve's shape is r²SCAN's: the volume takes only its slope from AFQMC, and the bulk modulus its curvature too."], "structure": {"cell": {"a": 5.447, "c": 10.73}, "sites": [["Zn", "4a", 0, 0, 0], ["Ge", "4b", 0, 0, 0.5], ["P", "8d", 0.2542, 0.25, 0.125]], "relaxed_in": "r²SCAN", "starting_structure": "a measured one from the Crystallography Open Database"}, "values": {"volume_by_AFQMC_in_Å³_per_atom": 19.94, "correction_by_AFQMC_to_the_volume_in_%": 0.3, "bulk_modulus_by_AFQMC_in_GPa": 85}, "notes_on_the_results": {"notes": ["Volume by AFQMC: 19.94 ± 0.21 Å³ per atom, with the atoms at rest, which is 0.3% larger than r²SCAN's 19.89. The difference is no more than the error, so it doesn't settle which volume is the larger.", "Bulk modulus by AFQMC: 85 ± 7 GPa, at that volume. On the same path r²SCAN gives 84 GPa, at its own volume.", "From the smallest volume to the largest, AFQMC's energy changes by −14 meV per atom, and r²SCAN's by −9. Of AFQMC's, Hartree–Fock gives −190, the RPA's correlation 188 and the walk −12.", "Found in the same way, and set against r²SCAN's, the volume with Hartree–Fock alone is over 5% larger, and with the RPA on Hartree–Fock orbitals it is about the same."], "on_the_method": {"uncertainty_of_the_calculation": {"bulk modulus": "7.0 GPa", "volume": "0.21 Å³ per atom"}}}, "run_times": {"this_calculation": ["Our DFT code, PBEsol ground state (8 atoms, 3×3×3 k-mesh): 16 s on 4 vCPUs (Intel Xeon).", "Our DFT code, r²SCAN relaxation in a fixed cell, 5 runs (8 atoms, 245 k-points): from 11 s (1 step) to 2.1 min (3 steps) on 4 vCPUs (Intel Xeon), summing to 4.7 min.", "Our DFT code, free-projection AFQMC energy with its PBEsol orbitals, 3 runs (8 atoms, 1 k-point, 52 correlated electrons, 169 orbitals): from 4.0 min (statistical error of 1.1 meV per atom) to 17 min (statistical error of 1.4 meV per atom) on 32 vCPUs (Intel Xeon), summing to 26 min."]}}